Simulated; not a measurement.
{"formula": "Rb5Nb2S4Br9", "space_group": "Immm", "property": "relaxed structure and formation energy", "method": {"name": "r²SCAN+rVV10", "program": "dft"}, "notes": ["A learned potential took the relaxation's first steps, and DFT finished it. No distortion of lower symmetry was looked for, except any that an order of spins or orbitals brings, so the crystal may be unstable against one.", "The hull is built from a list of measured and predicted phases of these elements, in the same method. Most of those were relaxed by a learned potential and then loosely by DFT, which in a few left the potential's cell as it was.", "In our tests the cohesive energies of 22 transition metals missed by 0.4 eV per atom on average, and a compound carries its elements' errors in proportion.", "A label such as Rb1 counts that element's sites, in the structure's order.", "The formation energy is relative to bcc Rb, bcc Nb, orthorhombic S₈ and solid Br₂.", "Our list of phases has no other structure of this formula, so none was compared.", "The gap in r²SCAN+rVV10 is typically 20 to 30% too narrow, by our tests."], "values": {"formation_energy_eV_per_atom": -1.511, "energy_above_hull_meV_per_atom": 0, "cohesive_energy_eV_per_atom": 3.68, "band_gap_eV": 1.93, "gap_is_direct": true, "least_direct_gap_eV": 1.93, "density_g_per_cm3": 3.96, "volume_Å3_per_atom": 30.62, "magnetic_order": "none", "dimensions_of_bonding": 3, "is_polar": false, "nearest_neighbours_Å": {"S–S": 2.01, "Nb–S": 2.5, "Nb–Br": 2.68, "Rb–Br": 3.3}, "neighbours": {"Rb1": "6 Br (4 at 3.30 and 2 at 3.63 Å) [RbBr₆ octahedron, angles 80 to 100°]", "Rb2": "8 Br at 3.37 to 3.66 Å and 2 S at 3.71 Å", "Nb": "4 S at 2.50 Å, 4 Br (2 at 2.68 and 2 at 2.79 Å) and 1 Nb at 2.89 Å", "S": "1 S at 2.01 Å, 2 Nb at 2.50 Å and 2 Rb at 3.71 Å", "Br1": "6 Rb (4 at 3.49 and 2 at 3.63 Å)", "Br2 and Br3": "1 Nb at 2.68 to 2.79 Å and 4 Rb at 3.30 to 3.66 Å"}, "lowest_mixture_of_other_formulas": [{"formula": "RbBr", "space_group": "Pm-3m", "share_of_atoms": 0.5, "formation_energy_eV_per_atom": -1.985, "structure_is_from": "the Materials Project"}, {"formula": "NbS2Br2", "space_group": "C2/m", "share_of_atoms": 0.5, "formation_energy_eV_per_atom": -1.01, "structure_is_from": "the Materials Project"}], "energy_above_that_mixture_meV_per_atom": -14}, "structure": {"cell": {"a": 7.251, "b": 10.454, "c": 16.154}, "sites": [["Rb", "2a", 0, 0, 0], ["Rb", "8l", 0, 0.2774, 0.3393], ["Nb", "4j", 0.5, 0, 0.4107], ["S", "8n", 0.2448, 0.4037, 0], ["Br", "2b", 0, 0.5, 0.5], ["Br", "8l", 0, 0.2409, 0.1319], ["Br", "8m", 0.2512, 0, 0.2876]], "relaxed_in": "r²SCAN+rVV10", "before_relaxation": {"source": "a guess, made by putting other elements into another crystal's structure, and relaxing or resizing it with learned potentials", "space_group": "Immm", "cell": {"a": 7.383, "b": 10.566, "c": 16.389}, "sites": [["Rb", "2a", 0, 0, 0], ["Rb", "8l", 0, 0.2785, 0.3374], ["Nb", "4j", 0.5, 0, 0.4111], ["S", "8n", 0.239, 0.4049, 0], ["Br", "2b", 0, 0.5, 0.5], ["Br", "8l", 0, 0.243, 0.132], ["Br", "8m", 0.2519, 0, 0.2895]]}}, "notes_on_the_results": {"notes": ["Through its 4 S and 4 Br, Nb shares a face with 1 Nb. That count leaves out Rb.", "The RbBr in the mixture lies 3 meV per atom below its usual form, which is in space group Fm-3m (COD 9009737).", "The relaxed crystal is itself among the listed phases, one built by analogy with a form of Cs₅Nb₂S₄Br₉.", "No moments survive from a start with parallel spins.", "The band gap is direct, at the zone-boundary point k = (0.5, 0.5, 0.5). The conduction bands are as low at the zone-boundary point k = (0.5, 0.5, 0), to within 0.01 eV. Here k is in the reciprocal axes of the conventional cell."], "on_the_method": {"known_error": "On compounds with a large volume per atom in our tests, it missed measured formation enthalpies by 0.06 eV per atom and volumes by 1.7% on average. Its competing phases and elements may have used any of our builds. Put on one zero, their energies agreed within 0.13 meV per atom in nine of ten, but about one magnetic run in fifty ended in another state."}}, "run_times": {"relaxation_and_ground_state": ["The learned potential PET-MAD, first guess at the structure, which DFT may not use (20 atoms): 12 s on 4 vCPUs (AMD EPYC).", "r²SCAN+rVV10 single point (20 atoms, 16 k-points, spin-polarised): 16 s on 4 vCPUs (AMD EPYC).", "r²SCAN+rVV10 single point (20 atoms, 72 k-points): 7 s on 16 vCPUs (AMD EPYC).", "r²SCAN+rVV10 relaxation (20 atoms, 16 k-points, 7 steps): 14 s on 16 vCPUs (Intel Xeon).", "r²SCAN+rVV10 single point with band energies, 2 runs (20 atoms, 24 k-points): 7 s (bands at 35 k-points) and 9 s (bands at 19 k-points) on 16 vCPUs.", "Together these used 12 vCPU-minutes."]}}